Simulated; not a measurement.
{"formula": "Ca5ZnO6", "space_group": "C2/m", "property": "point defect", "of": {"defect": "O vacancy", "site": ["O", "8j", 0.2444, 0.3381, 0.7465]}, "method": {"name": "HSE06 supercell at one k-point, with the atoms held where r²SCAN left them after a search in PBEsol, and corrected for its size", "program": "VASP 6.6.1, with our DFT code for the band gap and the permittivities, and pydefect 0.10.1 for the correction", "known_error": "Seven anion vacancies' levels were 0.5 eV from measured ones on average."}, "notes": ["A charge more negative than −2 would be unusual for this defect, and isn't counted.", "The remaining notes are on the crystal's structure and ground state.", "The gap in r²SCAN is typically 20 to 30% too narrow, by our tests."], "caution": "Some of these results are doubtful; see the notes after them.", "values": {"host_band_gap_eV": 5.14, "stable_charges": null, "transition_levels": [{"charges": "+2/+1", "above_valence_band_eV": 2.86, "below_conduction_band_eV": 2.28}, {"charges": "+1/0", "above_valence_band_eV": 3.38, "below_conduction_band_eV": 1.77}, {"charges": "0/-2", "above_valence_band_eV": null, "below_conduction_band_eV": null}]}, "structure": {"cell": {"a": 5.769, "b": 10.009, "c": 5.758, "beta": 109.37}, "sites": [["Ca", "2a", 0, 0, 0], ["Ca", "4g", 0, 0.3361, 0], ["Ca", "4h", 0, 0.1672, 0.5], ["Zn", "2d", 0, 0.5, 0.5], ["O", "4i", 0.2589, 0, 0.7417], ["O", "8j", 0.2444, 0.3381, 0.7465]], "relaxed_in": "r²SCAN", "starting_structure": "a calculated one from the Alexandria database"}, "ground_state": {"method": "r²SCAN", "program": "our DFT code", "energy_above_hull_meV_per_atom": 58, "magnetic_order": "none"}, "notes_on_the_results": {"notes": ["Charges from +2 to −4 were calculated, in a supercell of 72 atoms whose images lie 10.0 Å apart. There, at one mean-value k-point, away from Γ, VASP relaxed 17 defect structures with PBEsol, and then, with r²SCAN, the best at each charge that the defect held. A relaxation stops, often at its first step in the second functional, once it is predicted to gain under 4 meV more in the first or 8 meV in the second, and that gain is counted. One that runs out of steps may have up to 50 meV left. The size correction (after Kumagai and Oba) uses a static permittivity of 27 to 72 by axis. Of two sites it is on the one that is lowest at a charge of +2, by 0.22 eV in PBEsol. Its other charges were started only there, and on another site its levels may differ.", "VASP then ran HSE06 on seven of the defect's structures and on the perfect cell, with the atoms held. Those are the states that were stable in r²SCAN or might become so, and the hybrid hasn't tested any other charge. The valence-band top is the perfect cell's highest level, moved by r²SCAN's step from its k-point to the true top, and the gap of 5.1 eV is HSE06's by our DFT code.", "The study in r²SCAN has these doubts. At a charge of −2, but for the move of the conduction-band bottom to HSE06's, electrons are bound hardly more deeply than in the perfect crystal, if at all, and may lie on the host. So that charge isn't counted. At a charge of −4, but for the move of the conduction-band bottom to HSE06's, electrons are bound hardly more deeply than in the perfect crystal, if at all, and may lie on the host. So that charge isn't counted. Whether a charge more negative than 0 is stable isn't known, since that turns on an energy that this method can't give. The hybrid ran only on its structures, so a level beside a charge of −2 and −4 isn't settled here either.", "As the Fermi level rises through the gap, the defect's charge seems to go from +2 to +1, then 0, then −2, then −4. (+2/+1) lies 2.86 eV above the valence-band top and 2.28 eV below the conduction-band bottom. (+1/0) lies 3.38 eV above the valence-band top and 1.77 eV below the conduction-band bottom. (0/−2) isn't settled, and came out 4.89 eV above the valence-band top and 0.25 eV below the conduction-band bottom. It takes more than one electron at once (negative U), and there the charge −1 lies 0.12 eV higher. (−2/−4) isn't settled, and came out 5.06 eV above the valence-band top and 0.08 eV below the conduction-band bottom. It takes more than one electron at once, but there the charge −3 lies 0.08 eV higher, so near that a negative U isn't shown.", "Counting from the valence-band top, the study from r²SCAN's energies, in the same gap, has (+2/+1) at 2.84 eV; (+1/0) at 3.33 eV; (0/−2) at 4.84 eV; (−2/−4) at 5.03 eV. Not all of that study's levels are settled.", "At a charge of +2, its nearest Zn (at first 2.30 Å away) moves about 0.3 Å outwards, and its 5 nearest Ca (at first 2.34 to 2.43 Å away) move about 0.15 Å outwards. At a charge of +1, with one unpaired electron, its nearest Zn (at first 2.30 Å away) moves about 0.2 Å outwards, and its 5 nearest Ca (at first 2.34 to 2.43 Å away) move about 0.1 Å outwards. At a charge of 0, its nearest Zn (at first 2.30 Å away) moves about 0.6 Å inwards, and its 5 nearest Ca (at first 2.34 to 2.43 Å away) move about 0.1 Å outwards. At a charge of −2, its nearest Zn (at first 2.30 Å away) moves about 0.5 Å inwards, and its 5 nearest Ca (at first 2.34 to 2.43 Å away) move about 0.1 Å outwards. At a charge of −4, its nearest Zn (at first 2.30 Å away) moves about 0.55 Å inwards, and its 5 nearest Ca (at first 2.34 to 2.43 Å away) move about 0.1 Å outwards.", "That near the conduction-band bottom, and at so high a charge, (0/−2) and (−2/−4) may not lie in the gap at all, given the error of the correction for the cell's size. At a charge of −4 the defect has more electrons than its kind usually holds. The extra electrons may be trapped on the host's atoms beside it, and no run shows whether they would be lower if trapped far away.", "HSE06 often makes so wide a gap too narrow, by a few tenths of an eV or, in the widest, by over 2 eV, so levels may lie further from one edge or both than is given, and one just inside the true gap may be missed."]}, "run_times": {"this_property": ["Our DFT code, r²SCAN single point (12 atoms, 4×4×4 k-mesh): 4 s on 4 vCPUs (AMD EPYC 9R45).", "Our DFT code, HSE06 single point with band energies (12 atoms, 36 k-points, bands at 4 k-points): 48 s on 16 vCPUs (AMD EPYC).", "Our DFT code, r²SCAN single point with band energies (12 atoms, 5×5×5 k-mesh, bands at 4 k-points): 12 s on 4 vCPUs (AMD EPYC).", "Our DFT code, r²SCAN DFPT Γ-point phonons, permittivity and Born charges with their ground state (12 atoms, 4×4×4 k-mesh, further k-points of its own for the field's response): 31 s on 16 vCPUs (AMD EPYC).", "pydefect, finite-size charge corrections, 27 runs: 2 to 4 s each on 4 vCPUs, summing to 77 s.", "Its runs, timed or not, include those on the perfect crystal, and the semilocal search for the defect's structures."]}}